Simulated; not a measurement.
{"formula": "NaBeInCl4", "space_group": "P2_1/m", "property": "band gap", "method": {"name": "HSE06, without phonons or spin–orbit coupling, but for the values that name the coupling", "program": "dft"}, "notes": ["HSE06's band edges were sought on its k-mesh, at points where the ground state's bands lie at or near their edges, and where its own levels pointed to a narrower gap. So a place that symmetry doesn't fix is usually taken from those bands, and is only rough.", "Coordinates of k are in the reciprocal axes of the conventional cell."], "values": {"band_gap_eV": 4.5, "gap_type": "indirect", "valence_top_at": "near k = (0, 0.42, 0.5)", "conduction_bottom_at": "Γ", "least_direct_gap_eV": 4.86, "least_direct_gap_at": "near k = (0.43, 0.45, 0.04)", "band_gap_with_spin_orbit_eV": 4.47}, "structure": {"cell": {"a": 6.253, "b": 6.638, "c": 8.506, "beta": 109.62}, "sites": [["Na", "2e", 0.224, 0.25, 0.051], ["Be", "2e", 0.7945, 0.25, 0.1864], ["In", "2e", 0.2723, 0.25, 0.582], ["Cl", "2e", 0.5934, 0.25, 0.9444], ["Cl", "2e", 0.6123, 0.25, 0.3426], ["Cl", "4f", -0.0014, 0.5055, 0.7706]], "relaxed_in": "r²SCAN+rVV10", "starting_structure": "a calculated one from the Alexandria database"}, "ground_state": {"method": "r²SCAN+rVV10", "program": "dft", "energy_above_hull_meV_per_atom": 10, "band_gap_eV": 3.88, "magnetic_order": "none"}, "notes_on_the_results": {"notes": ["The gap with spin–orbit coupling is HSE06's, less the 0.03 eV that the coupling takes from the gap in r²SCAN on this structure."], "on_the_method": {"known_error": "In our tests on ten ionic halides to which it gave 4 to 6 eV, HSE06 was 1.1 to 2.6 eV narrower than the measured band gap."}}, "run_times": {"this_property": ["HSE06 single point with band energies (14 atoms, 3×3×3 k-mesh, bands at 10 k-points): 33 s on 16 vCPUs (Intel Xeon).", "r²SCAN single point, 2 runs (14 atoms): 21 s (30 k-points) and 53 s (120 k-points) on 4 vCPUs (Intel Xeon).", "r²SCAN single point with band energies, 2 runs (14 atoms, 30 k-points): 10 s (bands at 40 k-points) and 19 s (bands at 76 k-points) on 16 vCPUs (Intel Xeon).", "r²SCAN single point with band energies, 2 runs (14 atoms, 30 k-points): 24 s (bands at 33 k-points) and 34 s (bands at 15 k-points) on 4 vCPUs (Intel Xeon).", "r²SCAN+SOC single point with band energies (14 atoms, 30 k-points, with a search for the band edges over many further k-points): 17 s on 16 vCPUs (Intel Xeon).", "Together these used 30 vCPU-minutes.", "Of these, the runs added for a study of the band edges with spin–orbit coupling (methods run: r²SCAN, r²SCAN+SOC) used 21 vCPU-minutes.", "A calculation may also rest on runs that weren't added for it."]}}